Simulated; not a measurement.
{"formula": "Sr2Nb2O7", "space_group": "Cmc2_1", "property": "point defect", "of": {"defect": "O vacancy", "site": ["O", "4a", 0, 0.3001, 0.2057]}, "method": {"name": "r²SCAN supercell at one k-point, searched from several starting structures in PBEsol, corrected for its size, and set against HSE06's band edges", "program": "VASP 6.6.1, with our DFT code for the band edges and the permittivity, and pydefect 0.10.1 for the correction", "known_error": "Seven anion vacancies' levels were 0.6 eV from measured ones on average; formation energies were 0.5 eV off for Schottky and Frenkel pairs, nearly all in halides, and a like calculation of neutral oxygen vacancies was 0.8 eV off."}, "notes": ["The remaining notes are on the crystal's structure and ground state.", "In a wide-gap oxide of Ti, V, Nb, Ta, Mo or W, the gap in r²SCAN is typically 0 to 15% below the measured edge of absorption, by our tests."], "caution": "Some of these results are doubtful; see the notes after them.", "values": {"stable_charges": null, "transition_levels": null, "formation_energy_with_fermi_level_at_valence_band_top_eV": null, "formation_energy_with_fermi_level_in_mid_gap_eV": null}, "structure": {"cell": {"a": 3.961, "b": 26.878, "c": 5.736}, "sites": [["Sr", "4a", 0, 0.0515, 0], ["Sr", "4a", 0, 0.2078, 0.4339], ["Nb", "4a", 0, 0.3383, 0.4677], ["Nb", "4a", 0, 0.4418, 0.9989], ["O", "4a", 0, 0.0486, 0.5266], ["O", "4a", 0, 0.1508, 0.0029], ["O", "4a", 0, 0.2855, 0.6798], ["O", "4a", 0, 0.3001, 0.2057], ["O", "4a", 0, 0.3895, 0.7949], ["O", "4a", 0, 0.4073, 0.3028], ["O", "4a", 0, 0.4923, 0.7522]], "relaxed_in": "r²SCAN", "starting_structure": "a measured one from the Crystallography Open Database"}, "ground_state": {"method": "r²SCAN", "program": "our DFT code", "energy_above_hull_meV_per_atom": 0, "magnetic_order": "none"}, "notes_on_the_results": {"notes": ["Charges from +2 to 0 were calculated, in a supercell of 88 atoms whose images lie 9.8 Å apart. There, at one mean-value k-point, away from Γ, VASP relaxed seven defect structures with PBEsol, and then, with r²SCAN, the best at each charge that the defect held. A relaxation stops, often at its first step in the second functional, once it is predicted to gain under 4 meV more in the first or 8 meV in the second, and that gain is counted. One that runs out of steps may have up to 50 meV left. The size correction (after Kumagai and Oba) uses a static permittivity of 33 to 78 by axis. Of three sites it is on the one that is lowest at a charge of +2, by 0.57 and 0.77 eV in PBEsol. Its other charges were started only there, and on another site its levels may differ. Of the seven sites that O has, only three were calculated.", "The band edges are HSE06's, by our DFT code, 4.2 eV apart. Aligned by the mean electrostatic potential, HSE06's valence-band top lies 0.72 eV below r²SCAN's, and its conduction-band bottom 0.29 eV above r²SCAN's, whose gap is 3.18 eV with the supercell's settings. Unless it is said below, a deep level stays put while those edges move, so its depth changes by that edge's shift.", "The defect's levels aren't settled, since the perfect crystal itself gains by the distortion that the defect sets off.", "What follows is what came out all the same, and none of it is settled. Started from the distortion around one of the defect's states, the perfect supercell falls by 0.28 eV in PBEsol, and each state's energy may hold a gain of that kind. As the Fermi level rises through the gap, the defect's charge goes from +2 to +1, then 0. (+2/+1) lies 3.59 eV above the valence-band top and 0.61 eV below the conduction-band bottom: its electron traps itself on a single Nb (one with 6 O neighbours). That comes from the closed shell's own orbital, counted from the band edge, which avoids the self-interaction that spreads such a carrier. This level moves with that edge, so HSE06's shift is no part of its depth. (+1/0) isn't settled: at a charge of 0, a further electron may well be held like the one before it, but this method can't show by how much. It isn't known whether the defect can turn negative.", "At a charge of +2, its nearest Nb (at first 1.82 Å away) moves about 0.5 Å outwards. At a charge of +1 the defect has the trapped electron. 57% of its orbital is on one Nb, with 15% in all on two more Nb nearby. The first Nb's 6 bonds to O, of 1.96 to 2.14 Å, change by between −0.01 and +0.11 Å.", "At a charge of 0 it can rearrange, but the best such structure that was found misses being stable by 0.54 eV where it comes nearest: its nearest Nb (at first 1.82 Å away) moves about 0.1 Å inwards.", "Formation energy, not settled: −2.01 eV with the Fermi level in mid-gap (−6.21 eV at the valence-band top and 1.56 eV or less at the conduction-band bottom), under the conditions of growth that favour the defect most, with a chemical potential, counted from the element at 0 K, of −4.01 eV for O, in equilibrium with solid Sr₅Nb₅O₁₇ from the Materials Project. Under the conditions that favour it least, it costs 2.91 eV more. Where the energy is below zero, the defect would form until it had moved the Fermi level.", "At a charge of +1 the defect can capture a hole from the valence-band top, which frees 3.59 eV. Its luminescence isn't settled, since its levels aren't, so these numbers are only for information. The atoms then move, by 2.2 amu^½ Å in mass-weighted distance, and give 0.65 eV to phonons, so the emission peaks at 2.94 eV. Of that relaxation, 0.31 eV is the correction for the cell's size, mostly for the ions' polarisation beyond it. The motion and its forces are only those within the cell. By the forces that set off that motion, the phonons' mean energy is 86 meV, and so the Huang–Rhys factor is 7.5. That makes the band 0.56 eV wide at half its height in the cold, and 0.58 eV at 300 K. The two states' parabolas cross 3.3 eV up, which is the classical barrier to capture without light. Any error in HSE06's gap passes into these energies.", "These further numbers aren't settled. By r²SCAN's own states, at +2, +1 and 0, without the trapped one, (+1/0) lies 0.16 eV inside the conduction band. A carrier in a wide orbital is counted from its band edge there, and moves with it from r²SCAN to HSE06. The energy of so spread an electron depends on the cell. At its one k-point, the perfect crystal's lowest empty level lies 0.13 eV above the conduction-band bottom.", "Another form of this crystal is 1 meV per atom lower, so this one may be unstable to a distortion that this supercell can't hold."]}, "run_times": {"this_property": ["Our DFT code, r²SCAN single point (22 atoms, 40 k-points): 13 s on 4 vCPUs (AMD EPYC).", "Our DFT code, HSE06 single point with band energies (22 atoms, 36 k-points, bands at 1 k-point): 68 s on 16 vCPUs (AMD EPYC).", "Our DFT code, r²SCAN single point with band energies (22 atoms, 100 k-points, bands at 4 k-points): 31 s on 4 vCPUs (AMD EPYC).", "Our DFT code, r²SCAN DFPT Γ-point phonons, permittivity and Born charges with their ground state (22 atoms, 40 k-points, further k-points of its own for the field's response): 99 s on 16 vCPUs (Intel Xeon).", "Our DFT code, r²SCAN DFPT Γ-point phonons with their ground state (22 atoms, 189 k-points): 2.5 min on 16 vCPUs (AMD EPYC).", "pydefect, finite-size charge corrections, 11 runs: 2 to 4 s each on 4 vCPUs, summing to 30 s.", "Its runs, timed or not, include those on the perfect crystal, and any on an element, but not those behind its hull of competing phases."]}}